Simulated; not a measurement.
{"formula": "CeCoGe3", "space_group": "I4mm", "property": "relaxed structure and formation energy", "method": {"name": "r²SCAN", "program": "dft", "known_error": "On alloys and other crystals with few anions or none in our tests, it missed measured formation enthalpies by 0.05 eV per atom and volumes by 1.5% on average. Its competing phases and elements may have used any of our builds."}, "notes": ["A learned potential took the relaxation's first steps, and DFT finished it. No distortion of lower symmetry was looked for, except any that an order of spins or orbitals brings, so the crystal may be unstable against one.", "In our tests the cohesive energies of 22 transition metals missed by 0.4 eV per atom on average, and a compound carries its elements' errors in proportion.", "The states at the Fermi level are averaged over about 0.1 eV.", "A label such as Ge1 counts that element's sites, in the structure's order.", "The formation energy is relative to fcc Ce, ferromagnetic fcc Co (lower in r²SCAN than its usual form) and diamond Ge.", "Our list of phases has no other structure of this formula, so none was compared.", "r²SCAN leaves the 4f electron of trivalent Ce at the Fermi level, which can make an insulator a metal. A partly filled 4f shell has several states in r²SCAN, and a calculation can end in one that is up to 0.1 eV per atom above the lowest. r²SCAN puts the magnetic metals Cr, Fe and Co too low in energy beside many of their compounds, so one that has been made can seem unstable, most of all where that element is among its competing phases. In our tests, the formation energies of CoSb, Co₂P, Zr₂Co, HfCo₂, FeGe, FeSi and Cr₃Si lay about 0.1 to 0.2 eV per atom above measured ones, but those of Pt's alloys with Cr or Fe (CrPt₃, FePt, FePt₃ and Fe₃Pt) lay about as far below.", "r²SCAN can give a metal moments that are too large, or that the real one lacks, and can choose the wrong order.", "The moment on Ce is the spin alone, without the orbital moment, which opposes the spin and is usually larger."], "values": {"formation_energy_eV_per_atom": -0.544, "energy_above_hull_meV_per_atom": 0, "cohesive_energy_eV_per_atom": 4.61, "band_gap_eV": 0.0, "states_at_fermi_level_per_eV_per_atom": 0.43, "unenhanced_sommerfeld_coefficient_mJ_per_K2_per_mol_of_atoms": 1.02, "density_g_per_cm3": 7.66, "volume_Å3_per_atom": 18.07, "magnetic_order": "antiferromagnetic", "kind_of_order_is_decided_in_this_method": true, "net_moment_μB_per_formula_unit": 0.0, "dimensions_of_bonding": 3, "is_polar": true, "nearest_neighbours_Å": {"Co–Ge": 2.28, "Ce–Ge": 3.11}, "neighbours": {"Ce": "12 Ge (4 at 3.11, 4 at 3.18 and 4 at 3.33 Å) and 5 Co (1 at 3.26 and 4 at 3.45 Å)", "Co": "5 Ge (1 at 2.28 and 4 at 2.33 Å) and 5 Ce (1 at 3.26 and 4 at 3.45 Å)", "Ge1": "1 Co at 2.28 Å, 4 Ge at 2.74 Å and 4 Ce at 3.11 Å", "Ge2": "2 Co at 2.33 Å (134° apart), 6 Ge (2 at 2.74 and 4 at 3.04 Å) and 4 Ce (2 at 3.18 and 2 at 3.33 Å)"}, "lowest_mixture_of_other_formulas": [{"formula": "Ce3Co2Ge7", "space_group": "Cmmm", "share_of_atoms": 0.48, "formation_energy_eV_per_atom": -0.618, "structure_is_by_analogy": true}, {"formula": "Ce2Co3Ge5", "space_group": "Ibam", "share_of_atoms": 0.4, "formation_energy_eV_per_atom": -0.539, "structure_is_from": "the Materials Project"}, {"formula": "Ge", "share_of_atoms": 0.12}], "energy_above_that_mixture_meV_per_atom": -32}, "measured": ["Measured at an unlisted temperature: a = 4.319 Å and c = 9.830 Å (Pecharsky et al., Physical Review B 47, 11839, 1993; COD 1527922). The relaxed volume is 1.4% smaller. In the measured cell, the relaxed fractional coordinates put every atom within 0.04 Å of its measured place.", "The measured magnetic order of its Ce atoms is antiferromagnetic, in a two-up two-down pattern, k = (0, 0, 1/2), at 2 K, by neutron diffraction, on a single crystal (Smidman et al., Physical Review B, 2013).", "The measured ordered moment of its Ce atoms is 0.405 μB, at 2 K, by neutron diffraction, on a single crystal (Smidman et al., arXiv:1309.7840, 2013). In Ce the orbital moment opposes the spin and is often the larger, so the measured moment can't be compared with a calculated spin, and any nearness of the two is chance.", "The measured Néel temperature of its Ce atoms is 21 K, from the heat capacity (quoted by Kimura and Bonalde, arXiv:1201.1648, 2012).", "The measured direction of the moments of its Ce atoms is along c, at 2 K, by neutron diffraction, on a single crystal (Smidman et al., arXiv:1309.7840, 2013).", "The measured effective moment of the f ion is 2.54 μB, by a Curie–Weiss fit to susceptibility, on a polycrystal (Skokowski et al., arXiv:2003.13131, 2020).", "The measured Sommerfeld coefficient is 32 mJ/K² per mole of formula units (quoted by Smidman et al., arXiv:1309.7840, 2013).", "A real order can be non-collinear, or repeat over a longer distance than any of the few arrangements that are calculated.", "An ordered moment that is measured by neutrons includes the orbital part, and in an antiferromagnet is lowered by zero-point fluctuations of the spins, while a calculated one is the spin within a sphere.", "Measured: Sommerfeld coefficient 6.4 mJ/(K²·mol of atoms) (BaNiSn3 type).", "Measured: Sommerfeld coefficient 6.4 mJ/(K² mol of atoms).", "Measured: band gap 0 eV (BaNiSn3 type, a metal, no gap).", "Measured: saturation moment per atom 0.086 μB (single crystal, in a saturating field, along c, magnetization).", "Measured: volume 18.34 Å³/atom (diffraction)."], "structure": {"cell": {"a": 4.298, "c": 9.782}, "sites": [["Ce", "2a", 0, 0, 0], ["Co", "2a", 0, 0, 0.333], ["Ge", "2a", 0, 0, 0.5658], ["Ge", "4b", 0, 0.5, 0.2401]], "relaxed_in": "r²SCAN", "before_relaxation": {"source": "a measured one from the Crystallography Open Database", "space_group": "I4mm", "cell": {"a": 4.319, "c": 9.83}, "sites": [["Ce", "2a", 0, 0, 0], ["Co", "2a", 0, 0, 0.3344], ["Ge", "2a", 0, 0, 0.5637], ["Ge", "4b", 0, 0.5, 0.2359]]}}, "notes_on_the_results": {"notes": ["The hull is built from a list of measured and predicted phases of these elements, in the same method. Most of those were relaxed by a learned potential and then loosely by DFT, which in a few left the potential's cell as it was. Where a further search of such a phase's structure and magnetic order ended lower and lowers the hull, that result counts.", "By learned potentials' estimate, a mixture with Ce₅Co₄Ge₁₃ (from OQMD, space group Cmmm), which is not calculated here, lies about 5 meV per atom below the lowest calculated mixture of competing phases. The estimate rests on a structure that a learned potential relaxed, and DFT didn't.", "The relaxed crystal is itself among the listed phases, one from the Materials Project, and the Materials Project or the COD lists a sample in its space group."]}, "run_times": {"relaxation_and_ground_state": ["r²SCAN single point, 8 runs: from 13 s (5 atoms, 512 k-points, light settings) to 5.0 min (10 atoms, 256 k-points, spin-polarised, light settings) on 4 vCPUs (AMD EPYC), summing to 12 min.", "r²SCAN single point, 4 runs (spin-polarised): from 30 s (10 atoms, 256 k-points, light settings) to 3.5 min (10 atoms, 512 k-points) on 16 vCPUs (AMD EPYC), summing to 6.3 min.", "r²SCAN relaxation (5 atoms, 400 k-points, spin-polarised, 5 steps): 2.2 min on 4 vCPUs (AMD EPYC).", "r²SCAN relaxation (10 atoms, 512 k-points, spin-polarised, 4 steps): 11 min on 16 vCPUs (AMD EPYC).", "r²SCAN single point with band energies (10 atoms, 512 k-points, bands at 314 k-points, spin-polarised): 8.8 min on 16 vCPUs (AMD EPYC).", "Together these used 7.9 vCPU-hours."]}}